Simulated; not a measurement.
{"title": "F• breaking the Ge–Ge back bond of (*Ge)(*GeH)GeF₂, on Ge(110), with one H on each top Ge atom (after 1 HF)", "sort": "a radical's attack on a back bond", "process": "chemical etching, by neutral molecules or atoms in a vacuum, with no ions, light or solvent", "equation": "(*Ge)(*GeH)GeF₂ + F(g) → (*GeH)GeF₃ + *Ge•", "notation": "A star marks an atom that is bound to the rest of the solid, a dot a dangling bond, and (g) one molecule or atom in the gas.", "surface": "Ge(110), with one H on each top Ge atom. On the reacting Ge atom, F took the place of H. The surface had already been through (*Ge)(*GeH)₂GeF + HF(g) → (*Ge)(*GeH)GeF₂ + *GeH₂. Each earlier step gave the lowest such product that a search found, whatever its barrier.", "molecules": ["F, fluorine atom"], "series": [{"series": "A radical breaks one of a surface atom's bonds (the etchant: F; the surface: Ge(110), with one H on each top Ge atom; the site: 1; the atom's end groups: F₂; the atom's bonds to the solid: 2; the atom that the radical attacks: the reacting one; the earlier steps: 1 × HF; the kind of bond: one to the solid)", "what_changes": "the bond", "here": "to *Ge (a back bond)"}, {"series": "A radical breaks one of a surface atom's bonds (the etchant: F; the atom's end groups: F₂; the atom's bonds to the solid: 2; the atom that the radical attacks: the reacting one; the earlier steps: 1 × HF; the kind of bond: one to the solid)", "what_changes": "the surface and its site, and where an atom has unlike bonds the one that breaks", "here": "Ge(110), with one H on each top Ge atom; site 1; (*Ge)(*GeH)GeF₂; bond to *Ge (a back bond)"}, {"series": "A radical breaks one of a surface atom's bonds (the etchant: F; the surface: Ge(110), with one H on each top Ge atom; the site: 1; the atom's end groups at first: F; the atom that the radical attacks: the reacting one; the kind of bond: one to the solid; the earlier steps' gas: HF)", "what_changes": "the number of earlier steps on that atom, and where an atom has unlike bonds the one that breaks", "here": "1, (*Ge)(*GeH)GeF₂, bond to *Ge (a back bond)"}, {"series": "A radical breaks one of a surface atom's bonds (the etchant: X; the surface: Ge(110), with one H on each top Ge atom; the site: 1; the bond: to *Ge (a back bond); the atom's end groups: X₂; the atom's bonds to the solid: 2; the atom that the radical attacks: the reacting one; the earlier steps: 1 × HX)", "what_changes": "the halogen X", "here": "F"}], "method": {"slab": "The slab was cut from the bulk crystal, with 5 atomic layers and an H-capped back. The lowest layer and its H are held. For this record DFT relaxed all but the 24 held atoms of the slab's 86 (Ge₆₀H₂₄F₂), in a periodic cell of 12.00 by 11.31 Å at 90° (1.36 nm²) that is 25 Å high.", "dft": "Plane-wave PAW DFT, with a cutoff of 570 eV (around which the plane waves fade out), a 2×2 mesh of k-points shifted from Γ by 0.5 and 0.5 of a step, Gaussian smearing of 0.01 eV and a dipole correction. Each gas is one molecule in a box, at the same cutoff. Structures were converged on r²SCAN+rVV10's own forces, to 0.03 eV/Å unless a doubt says otherwise, by our optimiser, in which a learned potential only chooses the next point. Each energy is then a single point with a search for lower electronic states, magnetic ones included. The values in HSE06-D3(BJ), rev-vdW-DF2 and RPBE are such single points on r²SCAN+rVV10's structures, and not those methods' own minima or saddles. RPBE has no dispersion term, so can put a state that dispersion binds, as it does a large adsorbed molecule, far too high.", "search": "Paths were searched with the potential PET-MAD (PET-MAD-S 1.6, learned from r²SCAN without spin), with D3(BJ) added. From 1 choice of reacting atoms it relaxed 80 poses with the bonds half made, tried to climb from 1 of them to saddles, and drove the bonds from 10 other starts, and found 10 paths, repeats included. One of the lowest paths was then tried in DFT. A lower path, or another reaction altogether, may exist. Any barrier between the gas and the path's start wasn't searched for in DFT. Beside those counts, a second search from 21 new starts, with another learned potential, offered DFT no further path. Paths that begin after some other reaction were refused. The lowest product was also sought by a second search, from new starts.", "zero_point_terms": "They are harmonic, from the vibrations of 10 atoms at and around the reacting bonds, with all the others held."}, "known_errors": ["For five abstractions of H from silanes and germane by H or Br atoms in the gas, whose measured activation energies are 0.03 to 0.22 eV, r²SCAN+rVV10 and HSE06-D3(BJ) gave no barrier, and CCSD(T) on r²SCAN+rVV10's paths was 67% too low, so all missed our mark. The highest step of one atom's removal didn't predict the measured activation energies of eight whole etches of Si and SiO₂, and missed our mark. Three of those, all by halogens or their atoms, had a stage for which no path to a stable product was found, and the other five were off by 0.8 eV on average (about 80%).", "In a random 44 steps with a whole barrier, a harder search from another seed moved that by a mean 0.04 eV (3%), and lowered no highest saddle by over 0.05 eV, but in two it found only a barrier 0.3 or 0.5 eV (5 or 48%) higher. Of eight with a partial or stray path, it lowered one by 1.05 eV (75% of those barriers' mean). Of 11 with no barrier, it gave a saddle in one. ", "Energies are electronic ones, extrapolated to no smearing, with no zero-point, thermal or entropy terms and no spin–orbit coupling. They hold for this slab and coverage, and the slab's size wasn't varied for this case.", "A surface that earlier steps prepared may not be in its lowest form. ", "An earlier step can leave the site far uphill, by up to 4 eV on diamond and SiC and about 1 eV on H-ended (110) faces of Si and Ge. The next step can relieve that strain, which may then be half or more of its reaction energy."], "doubts": ["Semilocal DFT spreads an unpaired electron too widely, which usually lowers a radical's barriers, and can remove them."], "reacting_bonds": {"mechanism_searched": "The radical binds to the reacting Ge atom, and the bond parts. An attack on the bond's other atom is another step.", "site_and_mechanism": "directly", "bonds_to_form": ["Ge49–F87"], "bonds_to_break": ["Ge49–Ge45"]}, "outcome": "No barrier was found along this path. DFT followed it downhill to the reacted state. It starts 0.64 eV below the reactants apart, with the gas's nearest atom 3.2 Å from one of the surface's.", "values": [{"quantity": "barrier from the path's start to its end", "definition": "No saddle was found, in r²SCAN+rVV10. The other methods didn't test that.", "eV": {"r²SCAN+rVV10": 0.0}}, {"quantity": "reaction energy", "definition": "The energy of the path's end less that of the reactants apart. It's negative where the step releases energy. The product is the minimum in which this path ends, and may not be the lowest.", "eV": {"r²SCAN+rVV10": -3.52, "HSE06-D3(BJ)": -3.35, "rev-vdW-DF2": -3.75, "RPBE": -3.65}, "agreement": "The slab's 3 methods with dispersion agree on the sign, and span 0.40 eV, or 11% of r²SCAN+rVV10's value. RPBE, without dispersion, has the same sign as r²SCAN+rVV10.", "zero_point_term_to_add_eV": {"r²SCAN+rVV10": 0.05}}], "notes": ["A separate search over sites and conformers found no product of this equation alone that lies more than 0.05 eV below this path's."], "states": {"about": "All of these are r²SCAN+rVV10's, unless a key names another method. An atom's number is its place in the cell, and a bonded neighbour is any atom within about 1.3 times the sum of the covalent radii, which at a saddle can be a mere contact. Energies count from the surface before the step, with any arriving gas far away. Stiff vibrations are the harmonic ones above 1300 cm⁻¹, of the atoms around the reacting bonds alone. Bader's charges are left out where their basins were doubtful, and on a slab with covalent bonds between like atoms, where their signs can mislead. Löwdin's are on another scale, and are too positive by the electrons that their orbitals miss, as their mean shows. Atoms' moments are Hirshfeld's. A slab's gap and edges are those of the whole thin slab at its k-points, surface states and underside included, so they aren't the material's own. Those points omit Γ, so they can overstate even the slab's gap, and serve only to compare states. The dipole is the whole cell's, and is positive where its positive end is on top.", "in_order": [{"state": "the surface before the step", "is": "a minimum", "lengths_Å": {"Ge49–Ge45": 2.44}, "stiff_vibrations_per_cm": [2063], "bonded_neighbours_Å": {"Ge45": "Ge39 2.44, Ge49 2.44, Ge28 2.45, Ge37 2.46", "Ge49": "F85 1.75, F84 1.76, Ge45 2.44, Ge55 2.45"}, "loewdin_charges_e": {"Ge45": -0.05, "Ge49": 1.0, "mean of all atoms": 0.03}, "gap_eV": {"r²SCAN+rVV10": 2.06, "HSE06-D3(BJ)": 2.43}, "band_edges_from_the_vacuum_eV": {"r²SCAN+rVV10": {"highest_filled": -5.23, "lowest_empty": -3.18}, "HSE06-D3(BJ)": {"highest_filled": -5.41, "lowest_empty": -2.98}}, "dipole_e_Å": -0.21}, {"state": "the arriving gas", "is": "an atom of F", "bonded_neighbours_Å": {"F87": "none"}, "loewdin_charges_e": {"F87": 0.0, "mean of all atoms": 0.0}, "moments_muB": {"molecule": 1.0, "F87": 1.0}}, {"state": "the path's start", "is": "no minimum, but the point from which DFT's free relaxation began, as the potential's search placed it", "energy_eV": -0.64, "lengths_Å": {"Ge49–F87": 3.51, "Ge49–Ge45": 2.47}}, {"state": "the path's end", "is": "a minimum", "energy_eV": -3.52, "lengths_Å": {"Ge49–F87": 1.73, "Ge49–Ge45": 4.07}, "stiff_vibrations_per_cm": [2046], "bonded_neighbours_Å": {"Ge45": "Ge28 2.44, Ge37 2.44, Ge39 2.44", "Ge49": "F87 1.73, F84 1.73, F85 1.74, Ge55 2.44", "F87": "Ge49 1.73"}, "loewdin_charges_e": {"Ge45": 0.03, "Ge49": 1.46, "F87": -0.47, "mean of all atoms": 0.03}, "moments_muB": {"cell": 1.0, "Ge45": 0.48}, "gap_eV": {"r²SCAN+rVV10": 0.85, "HSE06-D3(BJ)": 1.2}, "dipole_e_Å": -0.5}]}, "structures": {"about": "Positions in Å of the reacting groups and the atoms that hold them, with the vacuum along +z. The minima and saddles are r²SCAN+rVV10's. The slab is periodic in its plane, so two bonded atoms may be printed a cell apart.", "the path's start": "Ge28 6.00 1.40 11.26; Ge37 3.98 -1.49 13.29; Ge39 8.01 -1.44 13.25; Ge45 5.98 -0.07 13.23; Ge49 5.58 1.01 15.41; Ge55 3.97 2.87 15.35; F84 4.51 -0.15 16.16; F85 6.98 0.67 16.38; F87 5.09 1.68 18.82", "the path's end": "Ge28 6.01 1.41 11.23; Ge37 3.99 -1.41 13.25; Ge39 7.98 -1.41 13.24; Ge45 5.99 0.00 13.22; Ge49 5.11 1.65 16.84; Ge55 3.69 2.96 15.34; F84 4.01 1.09 18.05; F85 5.80 0.14 16.32; F87 6.37 2.34 17.80"}, "run_times": ["r²SCAN+rVV10 relaxation, with the learned potential PET-MAD choosing the steps, 8 runs (84 to 87 atoms): 65 to 1,822 s each on 16 vCPUs (AMD EPYC, AMD EPYC 9755, Intel Xeon).", "r²SCAN+rVV10 single point, with a search for lower electronic states, 10 runs (84 to 87 atoms): 136 to 1,860 s each on 16 vCPUs (AMD EPYC, Intel Xeon, Intel Xeon 6975P-C).", "search for the lowest product with the learned potential PET-MAD and D3(BJ), 2 runs (86 to 87 atoms): 197 to 210 s each on 16 vCPUs (AMD EPYC, Intel Xeon).", "r²SCAN+rVV10 relaxation of a molecule in the DFT code, with the learned potential PET-MAD choosing the steps, 2 runs (1 to 2 atoms): 11 to 19 s each on 8 vCPUs (AMD EPYC).", "r²SCAN+rVV10 single point of a molecule in the DFT code, with a search for lower electronic states, 2 runs (1 to 2 atoms): 17 to 22 s each on 8 vCPUs (AMD EPYC).", "relaxations with the learned potential PET-MAD and D3(BJ) (86 atoms): 130 s on 8 vCPUs (AMD EPYC).", "search for the step's paths with the learned potential PET-MAD and D3(BJ) (87 atoms): 286 s on 16 vCPUs (AMD EPYC).", "starts for a second search with the learned potential PET-MAD and D3(BJ) (87 atoms): 101 s on 8 vCPUs (Intel Xeon).", "searches for saddles and their ends with a learned potential, and not DFT (87 atoms): 13 s on one shared H100.", "r²SCAN+rVV10 search for saddles and their ends in the DFT code, with the learned potential PET-MAD choosing the steps (87 atoms): 6,194 s on 16 vCPUs (Intel Xeon).", "first guesses at the step's saddles with the learned potential PET-MAD and D3(BJ) (87 atoms): 177 s on 16 vCPUs (Intel Xeon).", "relaxations with a learned potential, and not DFT (87 atoms): 16 s on one shared H100.", "checks of the proposed structures with the learned potential PET-MAD and D3(BJ) (87 atoms): 22 s on 8 vCPUs (AMD EPYC).", "rev-vdW-DF2 single point of a molecule in the DFT code, with a search for lower electronic states (1 atoms): 17 s on 8 vCPUs (AMD EPYC).", "RPBE single point of a molecule in the DFT code, with a search for lower electronic states (1 atoms): 8 s on 8 vCPUs (AMD EPYC).", "HSE06-D3(BJ) single point of a molecule in the DFT code, with a search for lower electronic states (1 atoms): 10 s on 8 vCPUs (AMD EPYC).", "rev-vdW-DF2 single point, with a search for lower electronic states, 2 runs (86 to 87 atoms): 267 to 304 s each on 16 vCPUs (Intel Xeon).", "RPBE single point, with a search for lower electronic states, 2 runs (86 to 87 atoms): 82 to 164 s each on 16 vCPUs (AMD EPYC).", "HSE06-D3(BJ) single point, with a search for lower electronic states, 2 runs (86 to 87 atoms): 32 to 33 s each on one H100.", "r²SCAN+rVV10 force constants by finite differences in the DFT code, 2 runs (86 to 87 atoms): 1,395 to 6,087 s each on 16 vCPUs (Intel Xeon).", "r²SCAN+rVV10 force constants by finite differences in the DFT code (1 atoms): 24 s on 8 vCPUs (AMD EPYC)."]}